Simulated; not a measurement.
{"formula": "AgCoF6", "space_group": "P-1", "property": "surface energy and band edges", "of": {"face": "(2 1 2)", "termination": "0.5 F (out of 3 F), with F (out of 3 F) at 1.27 Å, half a plane of AgCo at 1.49 Å, 2 F (out of 3 F) at 1.72 Å, 2.5 F (out of 3 F) at 3.00 Å and AgCo at 3.22 Å beneath it as cut"}, "method": {"name": "r²SCAN+U+rVV10 (U = 2.3 eV on Co) on a slab", "program": "dft"}, "notes": ["The cut isn't flat, but goes round some atoms.", "The cut breaks 6.9 Co–F (1.99 Å) and 3.4 Ag–F (2.48 Å) bonds per nm², for the two new faces together.", "In the slab's middle, the orbitals that have a U started from the crystal's own filling. Near its faces they went on from a thinner slab's, which had started from that too. The free atoms were slightly shaken. The outer ions' other fillings weren't searched, and one may lie lower.", "The slab is bare and stoichiometric. A learned potential (PET-OMat) chose its cut and starting positions, from which r²SCAN+U+rVV10 relaxed it, with its middle held.", "The remaining notes are on the crystal's structure and ground state.", "In our tests on five chlorides and bromides, the gap in r²SCAN with a U was up to 1.5 eV too narrow. We have tested no fluoride, whose gap may be several eV too narrow.", "r²SCAN+U+rVV10 can choose the wrong magnetic order, or give one to a crystal that really has none."], "caution": "Some of these results are doubtful; see the notes after them.", "structure": {"cell": {"a": 4.846, "b": 4.898, "c": 5.343, "alpha": 64.71, "beta": 89.09, "gamma": 63.6}, "sites": [["Ag", "1a", 0, 0, 0], ["Co", "1f", 0.5, 0, 0.5], ["F", "2i", 0.1056, 0.1456, 0.2536], ["F", "2i", 0.2424, 0.1749, 0.7477], ["F", "2i", 0.456, 0.4161, 0.2861]], "relaxed_in": "r²SCAN+U+rVV10 (U = 2.3 eV on Co)", "starting_structure": "a calculated one, made by putting other elements into a structure from the Materials Project or the Crystallography Open Database and relaxing it with the learned potential PET-OMat", "slab": {"atoms": 160, "thickness_A": 17.3, "surface_cell": {"a": 7.16, "b": 16.21, "gamma": 88.7}}}, "values": {"surface_energy_J_per_m2": null, "ionisation_energy_eV": null, "electron_affinity_eV": null}, "ground_state": {"method": "r²SCAN+U+rVV10", "program": "dft", "energy_above_hull_meV_per_atom": 14, "magnetic_order": "antiferromagnetic"}, "notes_on_the_results": {"notes": ["More than 3.5 Å below the face, neighbouring atoms move 0.5 Å against each other as the slab relaxes, so it may no longer be a piece of this crystal. So its figures are unreliable, and none is given as a value."], "on_the_method": {"known_error": "None applies, since it gives no value."}}, "run_times": {"this_property": ["The learned potential PET-OMat, first guess at the structure, which DFT may not use (16 atoms): 11 s on 4 vCPUs (AMD EPYC).", "The learned potential PET-OMat, screening and relaxations of candidate slabs, 6 runs: from 8 s (at most 96 atoms) to 8.5 min (at most 96 atoms, 13 faces) on 16 vCPUs, summing to 19 min.", "r²SCAN+U+rVV10 relaxation in a fixed cell, 10 runs (spin-polarised): from 47 s (16 atoms, 160 k-points, 5 steps) to 16 min (160 atoms, 8 k-points, cell with vacuum, 7 steps) on 16 vCPUs (AMD EPYC), summing to 64 min.", "r²SCAN+U+rVV10 relaxation in a fixed cell (160 atoms, 8 k-points, spin-polarised, cell with vacuum, 7 steps): 8.0 min on 32 vCPUs (AMD EPYC).", "r²SCAN+U+rVV10 single point, 13 runs (spin-polarised): from 12 s (16 atoms, 160 k-points) to 8.1 min (160 atoms, 8 k-points, cell with vacuum) on 16 vCPUs (AMD EPYC), summing to 35 min.", "r²SCAN+U+rVV10 single point with band energies, 6 runs (spin-polarised): from 9 s (16 atoms, 40 k-points, bands at 1 k-point) to 18 min (160 atoms, 8 k-points, bands at 17 k-points, cell with vacuum) on 16 vCPUs (AMD EPYC), summing to 52 min.", "HSE06 single point with band energies (16 atoms, 40 k-points, bands at 5 k-points, spin-polarised): 35 s on 16 vCPUs (AMD EPYC).", "HSE06 single point, unfinished (48 atoms, 9 k-points, spin-polarised, cell with vacuum): 20 h on 16 vCPUs (AMD EPYC).", "HSE06 single point, with its SCF unconverged (112 atoms, 6 k-points, spin-polarised, cell with vacuum): 1.8 h on 32 vCPUs (Intel Xeon).", "HSE06 single point, out of memory (112 atoms, 6 k-points, spin-polarised, cell with vacuum): 78 s on 16 vCPUs (AMD EPYC).", "Together these used 428 vCPU-hours.", "These runs were for 4 cuts of its faces together."]}}